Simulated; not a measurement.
{"material": "Pnma CaZrO₃(100) on monolayer WS₂", "what": "A dielectric film's permittivity, and the inverse capacitance of its ideal interface, calculated in r²SCAN+rVV10", "check_against_measurements": "The interface capacitance from this method failed its check against measurements, so it is only an ideal, abrupt interface's and shouldn't be taken for a real device's. On six measured capacitors it did worse than guessing, being about 60 m²/F too low for two of amorphous Al₂O₃, for which sapphire stood in, and from 7 too low to 9 too high for the others. The permittivities were far better than guessing, but also missed the bars that were set beforehand: the static one through a few crystals with soft modes, and the electronic one narrowly.", "cell": {"method": "Both lattices are from r²SCAN+rVV10 in VASP, and the channel is strained to fit the film. This is the pair's smallest fit, whose faces needn't be those that would grow. The learned potential PET-MAD, with D3's dispersion, relaxed 32 placings and chose the endings and how the two lie, on a thicker channel that was then cut to one layer. r²SCAN+rVV10 in our DFT code then relaxed the stack to 0.01 eV/Å, within any symmetry that it nearly had, and with the channel's furthest plane of atoms held where that potential left it. The DFT runs have no spin. It wasn't searched for unstable modes, and nothing tests whether the two would react.", "film": {"bulk_lattice_lengths_A": [5.766, 7.999, 5.572], "atoms": 180, "thickness_between_outer_atoms_A": 24.7, "plane_at_the_interface_before_relaxing": "4 O"}, "channel": {"bulk_lattice_lengths_A": [3.167, 3.167, 12.419], "atoms": 30, "thickness_between_outer_atoms_A": 3.3, "plane_at_the_interface_before_relaxing": "10 S", "strain_in_the_plane": "+1.6% and +1.0%"}, "shortest_distance_across": "2.88 Å, from the channel's S to the film's O"}, "warnings": ["The film meets the channel with a bare cut of its crystal, whose atoms lack neighbours. A real, passivated face may lie further off, and each Å of vacuum adds 11.3 m²/F."], "definitions": "The permittivity is along the film's normal. For a film of thickness t, 1/C per area is t/(ε ε₀) plus this one interface's inverse capacitance, and a capacitor's other interface adds its own. t counts from where the film would begin if all its atoms had the density of its middle, and each Å by which that plane is moved into the film adds 11.29/ε m²/F. A negative value only means that the film acts thinner than t. The added oxide thickness is the same quantity in Å of SiO₂. The channel's quantum capacitance is left out, and is a further term in series, which can be far larger. Here t counts from 1.86 Å above the channel's highest atom. Our DFT code's own output counts t from the input's dielectric_boundary, midway between the two sides, so it prints another value.", "with_relaxed_ions": {"method": "r²SCAN+rVV10, on 6×3 k-points with 0.026 eV of Fermi–Dirac smearing. A charged sheet over the film draws in 3×10¹² electrons per cm², and the values come from a straight line through the potential's change in the film. The ions relax in its field, at 0 K, with the film free along its normal and in shear but clamped in its plane. Constant forces cancel those that the first relaxation left.", "program": "Our DFT code (PAW, 500 eV)", "known_error": "The permittivity was a median of 4% from measurements at room temperature, on 39 crystals, but four of the five measured above 30 came out 18 to 110% too high. The inverse capacitance failed its check, and in trials on about 40 stacks a thicker film, a tighter relaxation or an electrode's finer k-mesh moved it by up to 0.8 m²/F, but for one that then fell into another structure.", "errors_from_the_lines_bend_and_any_leak_alone": {"permittivity": 0.1, "inverse_capacitance_m2_per_F": 0.02}, "static_permittivity": 27.8, "inverse_interface_capacitance_m2_per_F": 6.5, "added_oxide_thickness_A": 2.2}, "with_frozen_ions": {"method": "r²SCAN+rVV10, on 6×3 k-points with 0.026 eV of Fermi–Dirac smearing. A charged sheet over the film draws in 3×10¹² electrons per cm², and the values come from a straight line through the potential's change in the film. The ions are frozen.", "program": "Our DFT code (PAW, 500 eV)", "known_error": "The permittivity was 5% too high on average, against 36 measured crystals. This inverse capacitance wasn't compared with measurements. A k-mesh twice as fine moved it by up to 0.3 m²/F on ten electrodes. VASP repeated it within 0.5 on five of the six stacks that had a value in both codes.", "errors_from_the_lines_bend_and_any_leak_alone": {"permittivity": 0.0005, "inverse_capacitance_m2_per_F": 0.004}, "electronic_permittivity": 4.32, "inverse_interface_capacitance_m2_per_F": 8.2, "added_oxide_thickness_A": 2.8}, "bulk_crystal": {"method": "The dielectric response of the film's bulk crystal in r²SCAN+rVV10, along the film's normal, at 0 K and in a fixed cell", "program": "our DFT code", "known_error": "Against measurements, the electronic value was 5% too high on average (41 crystals). The static one was a median of 5% off (43), but up to 60% too high where a mode is soft, and over three times too high in rutile.", "warnings": ["Some of these results are doubtful; see the notes after them."], "pressure_at_this_lattice_GPa": -0.7, "static_permittivity": 28.4, "electronic_permittivity": 4.32, "notes_on_the_results": {"warnings": ["The static dielectric tensor may be off by 0.2% because a polar mode is soft. Rerun with .accuracy('high') and without any SCF tolerance, then compare the two tensors."]}}, "structure": {"about": "As relaxed above. The first 180 atoms are the film's.", "cell_in_the_plane_A": [[5.572, 0.0], [0.0, 15.997]], "symbols": "O O Ca O Zr Zr O Ca O O O O Ca O Zr Zr O Ca O O O O Ca O Zr Zr O Ca O O O O Ca O Zr Zr O Ca O O O O Ca O Zr Zr O Ca O O O O Ca O Zr Zr O Ca O O O O Ca O Zr Zr O Ca O O O O Ca O Zr Zr O Ca O O O O Ca O Zr Zr O Ca O O O O Ca O Zr Zr O Ca O O O O Ca O Zr Zr O Ca O O O O Ca O Zr Zr O Ca O O O O Ca O Zr Zr O Ca O O O O Ca O Zr Zr O Ca O O O O Ca O Zr Zr O Ca O O O O Ca O Zr Zr O Ca O O O O Ca O Zr Zr O Ca O O O O Ca O Zr Zr O Ca O O S W S S W S S W S S W S S W S S W S S W S S W S S W S S W S", "positions_A": "3.67 3.76 36.43; 3.67 0.03 36.43; 2.88 5.89 35.76; 0.51 1.89 35.94; 5.37 0.00 35.51; 5.37 3.79 35.51; 5.21 5.89 35.47; 2.69 1.89 35.45; 1.66 4.32 34.44; 1.66 7.47 34.44; 4.52 3.46 33.75; 4.52 0.33 33.75; 0.08 5.89 33.03; 2.15 1.89 32.96; 2.71 -0.10 32.73; 2.71 3.89 32.73; 3.36 5.89 32.55; 5.46 1.89 32.32; 1.08 4.36 31.54; 1.08 7.42 31.54; 3.85 3.44 30.97; 3.85 0.35 30.97; 2.67 5.89 30.14; 0.56 1.89 30.05; -0.05 -0.11 29.81; -0.05 3.90 29.81; 4.92 5.89 29.57; 2.82 1.89 29.53; 1.65 4.36 28.67; 1.65 7.42 28.67; 4.44 3.44 28.09; 4.44 0.35 28.08; 0.04 5.89 27.23; 2.14 1.89 27.19; 2.74 -0.11 26.94; 2.74 3.90 26.94; 3.35 5.89 26.69; 5.46 1.89 26.64; 1.06 4.35 25.79; 1.06 7.44 25.79; 3.84 3.43 25.21; 3.84 0.36 25.21; 2.67 5.89 24.36; 0.56 1.90 24.30; -0.04 -0.10 24.06; -0.04 3.90 24.06; 4.93 5.89 23.82; 2.82 1.90 23.77; 1.65 4.36 22.92; 1.65 7.43 22.92; 4.43 3.44 22.34; 4.43 0.35 22.34; 0.03 5.90 21.49; 2.14 1.90 21.43; 2.75 -0.10 21.19; 2.75 3.89 21.19; 3.35 5.89 20.94; 5.45 1.90 20.90; 1.05 4.35 20.04; 1.05 7.44 20.04; 3.84 3.43 19.46; 3.84 0.37 19.46; 2.67 5.89 18.60; 0.57 1.90 18.56; -0.03 -0.10 18.32; -0.03 3.89 18.32; 4.93 5.90 18.08; 2.82 1.90 17.99; 1.64 4.35 17.16; 1.64 7.44 17.16; 4.41 3.43 16.60; 4.41 0.37 16.59; 0.03 5.89 15.80; 2.13 1.90 15.59; 2.78 -0.10 15.41; 2.78 3.90 15.40; 3.33 5.90 15.17; 5.41 1.91 15.09; 0.97 4.32 14.37; 0.97 7.47 14.37; 3.85 3.47 13.70; 3.84 0.34 13.70; 2.83 5.90 12.72; 0.30 1.90 12.64; 0.11 15.80 12.62; 0.14 3.99 12.60; 5.00 5.89 12.20; 2.65 1.90 12.35; 1.87 4.06 11.74; 1.86 7.73 11.73; 3.67 11.76 36.43; 3.67 8.03 36.43; 2.88 13.89 35.76; 0.51 9.89 35.94; 5.37 8.00 35.51; 5.37 11.79 35.51; 5.21 13.89 35.47; 2.69 9.89 35.45; 1.66 12.32 34.44; 1.66 15.47 34.44; 4.52 11.46 33.75; 4.52 8.33 33.75; 0.08 13.89 33.03; 2.15 9.89 32.96; 2.71 7.90 32.73; 2.71 11.89 32.73; 3.36 13.89 32.55; 5.46 9.89 32.32; 1.08 12.36 31.54; 1.08 15.42 31.54; 3.85 11.44 30.97; 3.85 8.34 30.97; 2.67 13.89 30.14; 0.56 9.89 30.05; -0.05 7.89 29.81; -0.05 11.90 29.81; 4.92 13.89 29.57; 2.82 9.89 29.53; 1.65 12.36 28.67; 1.65 15.42 28.67; 4.44 11.43 28.08; 4.44 8.35 28.09; 0.04 13.89 27.23; 2.14 9.89 27.19; 2.74 7.89 26.94; 2.74 11.90 26.94; 3.35 13.89 26.69; 5.46 9.89 26.64; 1.06 12.35 25.79; 1.06 15.43 25.79; 3.84 11.43 25.21; 3.84 8.35 25.21; 2.67 13.89 24.36; 0.56 9.89 24.30; -0.04 7.89 24.06; -0.04 11.89 24.06; 4.93 13.89 23.82; 2.82 9.89 23.77; 1.65 12.35 22.91; 1.65 15.43 22.91; 4.43 11.43 22.34; 4.43 8.35 22.34; 0.03 13.89 21.49; 2.14 9.89 21.43; 2.75 7.90 21.19; 2.75 11.89 21.19; 3.35 13.89 20.94; 5.45 9.89 20.90; 1.05 12.35 20.04; 1.05 15.43 20.04; 3.84 11.43 19.46; 3.84 8.36 19.46; 2.67 13.89 18.60; 0.57 9.89 18.56; -0.03 7.90 18.32; -0.03 11.89 18.32; 4.92 13.89 18.08; 2.82 9.89 17.99; 1.64 12.35 17.16; 1.64 15.44 17.16; 4.41 11.42 16.59; 4.41 8.37 16.59; 0.03 13.90 15.81; 2.13 9.89 15.59; 2.78 7.90 15.41; 2.77 11.89 15.41; 3.33 13.89 15.17; 5.41 9.88 15.09; 0.96 12.32 14.38; 0.96 15.47 14.37; 3.82 11.46 13.69; 3.84 8.32 13.69; 2.79 13.89 12.73; 0.30 9.89 12.65; 0.13 7.80 12.61; 0.10 11.99 12.62; 4.96 13.90 12.22; 2.64 9.89 12.34; 1.82 12.05 11.73; 1.83 15.74 11.73; 0.16 4.19 6.17; 1.10 5.78 7.73; 0.15 4.16 9.26; 0.17 7.35 6.14; 1.11 8.98 7.65; 0.16 7.42 9.23; 2.94 5.77 6.16; 3.88 7.38 7.68; 2.96 5.80 9.26; 0.21 10.55 6.04; 1.13 12.18 7.56; 0.18 10.63 9.14; 2.96 8.94 6.09; 3.91 10.58 7.57; 2.98 9.04 9.18; 0.22 13.79 6.01; 1.13 15.37 7.59; 0.20 13.76 9.11; 2.98 12.17 6.00; 3.92 13.78 7.54; 3.00 12.20 9.10; 0.19 1.01 6.09; 1.10 2.57 7.70; 0.17 0.92 9.19; 2.98 15.41 6.03; 3.90 0.97 7.62; 2.99 15.33 9.13; 2.95 2.61 6.14; 3.88 4.18 7.71; 2.97 2.53 9.23"}, "run_times": ["structure search with the learned potential PET-MAD and D3 (240 atoms): 352 s on 16 vCPUs (AMD EPYC).", "r²SCAN+rVV10 relaxation of the stack in our DFT code (210 atoms): 855 s on 32 vCPUs (AMD EPYC).", "r²SCAN+rVV10 gating of the stack with frozen ions in our DFT code (210 atoms): 1,094 s on 60 vCPUs (Intel Xeon).", "r²SCAN+rVV10 gating of the stack with relaxed ions in our DFT code (210 atoms): 6,384 s on 60 vCPUs (Intel Xeon).", "r²SCAN+rVV10 dielectric response of the bulk crystal in our DFT code (20 atoms): 109 s on 16 vCPUs (AMD EPYC)."]}